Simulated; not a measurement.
{"formula": "KNaTiF6", "space_group": "P312", "property": "relaxed structure and formation energy", "method": {"name": "r²SCAN", "program": "dft", "known_error": "On oxides and halides in our tests, it missed measured formation enthalpies by 0.07 eV per atom and volumes by 1% on average. Its competing phases and elements may have used any of our builds. Put on one zero, their energies agreed within 0.13 meV per atom in nine of ten, but about one magnetic run in fifty ended in another state."}, "notes": ["A learned potential took the relaxation's first steps, and DFT finished it. No distortion of lower symmetry was looked for, except any that an order of spins or orbitals brings, so the crystal may be unstable against one.", "The hull is built from a list of measured and predicted phases of these elements, in the same method. Most of those were relaxed by a learned potential and then loosely by DFT, which in a few left the potential's cell as it was.", "In our tests the cohesive energies of 22 transition metals missed by 0.4 eV per atom on average, and a compound carries its elements' errors in proportion.", "The formation energy is relative to bcc K, bcc Na, ω-Ti (lower in r²SCAN than its usual form) and F₂ molecules.", "Our list of phases has no other structure of this formula, so none was compared.", "The gap of a halide in r²SCAN is typically 25 to 35% too narrow, by our tests."], "structure": {"cell": {"a": 5.631, "c": 5.375}, "sites": [["K", "1a", 0, 0, 0], ["Na", "1d", "1/3", "2/3", 0.5], ["Ti", "1f", "2/3", "1/3", 0.5], ["F", "6l", 0.3998, 0.0522, 0.6981]], "relaxed_in": "r²SCAN", "before_relaxation": {"source": "a calculated one from the Alexandria database", "space_group": "P312", "cell": {"a": 5.737, "c": 5.387}, "sites": [["K", "1a", 0, 0, 0], ["Na", "1d", "1/3", "2/3", 0.5], ["Ti", "1f", "2/3", "1/3", 0.5], ["F", "6l", 0.4019, 0.0539, 0.6997]]}}, "values": {"formation_energy_eV_per_atom": -3.483, "energy_above_hull_meV_per_atom": 17, "cohesive_energy_eV_per_atom": 4.8, "band_gap_eV": 5.63, "gap_is_direct": false, "least_direct_gap_eV": 5.66, "density_g_per_cm3": 2.52, "volume_Å3_per_atom": 16.4, "magnetic_order": "none", "dimensions_of_bonding": 3, "is_polar": false, "nearest_neighbours_Å": {"Ti–F": 1.88, "Na–F": 2.27, "K–F": 2.67}, "neighbours": {"K": "6 F at 2.67 Å [KF₆ octahedron, angles 86 to 101°]", "Na": "6 F at 2.27 Å", "Ti": "6 F at 1.88 Å [TiF₆ octahedron, angles 86 to 92°]", "F": "1 Ti at 1.88 Å, 1 Na at 2.27 Å and 1 K at 2.67 Å"}, "shortest_distances_of_other_pairs_Å": {"Na–Ti": 3.25}, "lowest_mixture_of_other_formulas": [{"formula": "K2TiF6", "space_group": "P-3m1", "share_of_atoms": 0.5, "formation_energy_eV_per_atom": -3.534, "structure_is_from": "the Materials Project"}, {"formula": "Na2TiF6", "space_group": "P321", "share_of_atoms": 0.5, "formation_energy_eV_per_atom": -3.466, "structure_is_from": "the Materials Project"}], "energy_above_that_mixture_meV_per_atom": 17}, "notes_on_the_results": {"notes": ["Through its 6 F, Na shares edges with 3 Ti. Through its 6 F, Ti shares edges with 3 Na. That count leaves out K.", "No moments survive from a start with parallel spins.", "The band gap is indirect, from M to Γ. The least direct gap lies at M."]}, "run_times": {"relaxation_and_ground_state": ["The learned potential PET-MAD, first guess at the structure, which DFT may not use (9 atoms): 10 s on 4 vCPUs (AMD EPYC).", "r²SCAN single point, 2 runs (9 atoms): 8 s (80 k-points, spin-polarised) and 9 s (7×7×7 k-mesh) on 4 vCPUs (AMD EPYC).", "r²SCAN relaxation (9 atoms, 80 k-points, 6 steps): 15 s on 4 vCPUs (AMD EPYC).", "r²SCAN single point with band energies, 2 runs (9 atoms, 80 k-points): 6 s (bands at 9 k-points) and 11 s (bands at 66 k-points) on 4 vCPUs (AMD EPYC).", "Together these used 3.9 vCPU-minutes."]}}